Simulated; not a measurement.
{"property": "hyperfine couplings of a paramagnetic defect, as ESR and ENDOR would see them", "host": "β-Ga₂O₃", "formula": "Ga2O3", "defect": "Ca on a site of Ga next to Fe on a site of Ga", "symbol": "Ca_Ga–Fe_Ga", "charge": 1, "spin_S": "3/2", "lies_on": "site 2 of Ga's 2 kinds (6 O at a mean 2.00 Å in the crystal) and site 2 of Ga's 2 kinds (6 O at a mean 2.00 Å in the crystal)", "method": "Every coupling is calculated by DFT, and not measured, in the plane-wave PAW program VASP 6.6.1 (a patched build), with the tensors as in Szász, Hornos, Marsman and Gali (Phys. Rev. B 88, 075202). Each is under its method's name: the screened hybrid HSE06; DD-PBE0, an unscreened hybrid with a share of 1/ε∞ = 0.265 of exact exchange (with ε∞ from r²SCAN in our DFT code); the meta-GGA r²SCAN; or the GGA PBEsol. With less exact exchange a trapped carrier tends to spread further. The cell has 170 sites, on r²SCAN's lattice from our DFT code, with the Γ point alone, a cutoff of 405 eV and the PAW files Ca_sv_GW, Fe_pv, Ga_d_GW and O. The starting structure and the spin came from an earlier search over sites, shapes and spins, in r²SCAN and HSE06 in our DFT code. HSE06 relaxed it at that spin, aiming at forces under 0.05 eV/Å. Each method was then made self-consistent at that one structure and spin, from HSE06's orbitals. The contact term includes VASP's perturbative term for the core's polarisation at Fe and O, which VASP finds with a GGA's potential in every method. It leaves out the frozen core's polarisation at Ca and Ga. No zero-field splitting is given, since this method can't give one for spins on heavier atoms or on separate anions. The calculation is scalar-relativistic, with no spin–orbit coupling, and so has no g shift and no orbital term. It has no vibrations either. Nuclear spins, moments and abundances are from EasySpin's table, after Stone (IAEA INDC(NDS)-0658 and 0650).", "lab_check": "For transition-metal guests' own nuclei, the method missed its check against 28 measured couplings: HSE06's median error in a coupling's size was 39%, with 8 within 30%. DD-PBE0's was 39%, r²SCAN's 51% and PBEsol's 48%. Even the 16 d³ and d⁵ ions of V to Fe, which have little orbital moment, were all too small in size in HSE06, by 30 to 57%. The 5 d⁷ and d⁸ ions of Co, Ni and Cu, whose orbital term is left out, were all too large, by 15 to 216%. For nuclei other than transition-metal guests' own, the method passed its check against 73 measured couplings of 45 centres: HSE06's median error in a coupling's size was 7%, with 65 within 30%. DD-PBE0's was 7%, r²SCAN's 10% and PBEsol's 19%. HSE06's median error in 16 measured quadrupole couplings' sizes was 8%, and 58 of 71 centres had the point group of their source's model. Signs weren't checked, and many of the measured values were read from abstracts or from others' tables. Another 8 measured centres have no finished calculation.", "known_error": "In tests in HSE06 on a few centres, the largest coupling of the atom with the most spin changed by up to 7% in a cell twice as large (5 centres, in SiC, AlN, Si₃N₄ and HfO₂), by up to 3% with a higher cutoff and finer grids (9 centres), and by under 1% when relaxed further (10). In the first two of those tests, weaker couplings changed by up to 11% and 6%. All of those were at the Γ point. For five more centres in smaller cells of InGaZnO₄, In₂O₃ and ZnO, three of them at a mean-value point, the higher cutoff and finer grids changed none by over 4%. In narrower gaps the spin reaches further, and the errors are larger: for Se⁺ in Si, in PBEsol, 512 sites on a mesh changed the nearest Si's coupling by about 20%, and a weaker one by over a factor of two. Each PAW file was tested on a few small radicals or free ions, against all-electron X2C in PySCF in the same functional, with the coupling's operator by our own code. Each isotope below has VASP's error in a for the worst test with s-like spin, and for the worst with pure p or d spin, whose a comes from polarisation alone, where there was such a test. Those errors are percentages of the all-electron HSE06 value, and a positive one lies on the side away from zero. With p or d spin, much of r²SCAN's and PBEsol's difference from HSE06 in a is this error in the core's treatment, so b and the atoms' spins compare the functionals more fairly. The field gradients weren't tested in that way. Quadrupole couplings of B, Zn, Ga, Ge and In may be somewhat off. Searching 61 defects again, with three times the random moves, found a lower state at 7 of their 183 stable charges (4%).", "definitions": "Couplings are for H = S·A·I, with the state's whole spin S, and include the sign of the isotope's magnetic moment. The isotropic part a is the contact term. The axial part b is half of the dipolar principal value of largest size, so an axial tensor has a + 2b along its axis and a − b across it. At g = 2, 28.0 MHz splits a line by 1 mT. Vzz is the electric field gradient's principal value of largest size, and η is |Vxx − Vyy|/|Vzz|. In the methods other than HSE06, b and Vzz are from the principal values whose axes lie nearest to HSE06's. An atom's spin is the net spin, in electrons, of all the space that is nearer to it than to any other atom, so a vacancy's is shared among its neighbours. The parts by angular momentum are those within its PAW sphere, which misses much of a diffuse orbital and can take in some of a neighbour's. Places are in Å from the defect's middle. They and the axes are in the Cartesian frame of the primitive cell below. A small v is a vacancy.", "notes": ["Another state, with S = 5/2, was relaxed too, and in HSE06 lies 0.08 eV above this one, which is too close to tell which is the ground state.", "Spin lies in the d shell of Fe. Except in high-spin d⁵ and octahedral d³, the missing orbital term can change its couplings by up to a factor of three, or even their sign."], "structure_in_HSE06": {"in_words": "One Fe lies on a 6-fold site of Ga, with 6 O at 1.74 to 1.96 Å. One Ca lies on a 6-fold site of Ga, with 6 O at 2.14 to 2.35 Å. Those two atoms are 3.13 Å apart.", "atoms_as_element_x_y_z_spin": ["Fe 0.00 1.56 0.06 2.81", "Ca 0.00 -1.56 -0.06 0.00", "O 0.37 0.39 -1.17 0.20", "O 0.27 2.98 -1.06 0.03", "O -1.84 1.51 -0.27 0.03", "O -0.14 0.25 1.43 0.00", "O 1.83 1.58 0.63 -0.09", "O -0.18 2.98 1.40 -0.04", "O -2.12 -1.53 -0.35 0.00", "O 0.50 -3.32 -1.24 0.00", "O 2.05 -1.49 0.83 0.00", "O -0.12 -3.21 1.51 0.00"]}, "spin_on_all_atoms_by_element": {"HSE06": {"Ca": 0.0, "Fe": 2.81, "Ga": 0.03, "O": 0.16}, "DD-PBE0": {"Ca": 0.0, "Fe": 2.84, "Ga": 0.02, "O": 0.14}, "r²SCAN": {"Ca": 0.0, "Fe": 2.45, "Ga": 0.02, "O": 0.52}, "PBEsol": {"Ca": 0.01, "Fe": 2.18, "Ga": 0.03, "O": 0.78}}, "isotopes": {"⁵⁷Fe": {"I": "1/2", "γ/2π_MHz/T": 1.379, "natural_abundance_percent": 2.119, "tests_on_radicals": {"with pure d spin": {"all_electron_a_in_HSE06_MHz": -40.0, "VASP's_error_percent": {"HSE06": -3, "r²SCAN": 23, "PBEsol": 2}}}}, "⁴³Ca": {"I": "7/2", "γ/2π_MHz/T": -2.869, "Q_barn": -0.0408, "natural_abundance_percent": 0.135, "tests_on_radicals": {"with s-like spin": {"all_electron_a_in_HSE06_MHz": -299, "VASP's_error_percent": {"HSE06": 2, "r²SCAN": 3, "PBEsol": 3}}, "VASP's_error_in_b_in_HSE06_percent": -3}}, "¹⁷O": {"I": "5/2", "γ/2π_MHz/T": -5.774, "Q_barn": -0.0256, "natural_abundance_percent": 0.038, "tests_on_radicals": {"with s-like spin": {"all_electron_a_in_HSE06_MHz": -275, "VASP's_error_percent": {"HSE06": 3, "r²SCAN": 15, "PBEsol": 6}}, "with pure p spin": {"all_electron_a_in_HSE06_MHz": -58.8, "VASP's_error_percent": {"HSE06": 5, "r²SCAN": 69, "PBEsol": 19}}, "VASP's_error_in_b_in_HSE06_percent": 2}}, "⁶⁹Ga": {"I": "3/2", "γ/2π_MHz/T": 10.248, "Q_barn": 0.171, "natural_abundance_percent": 60.108, "tests_on_radicals": {"with s-like spin": {"all_electron_a_in_HSE06_MHz": 1783, "VASP's_error_percent": {"HSE06": -1, "r²SCAN": -3, "PBEsol": 0}}, "with pure p spin": {"all_electron_a_in_HSE06_MHz": -310, "VASP's_error_percent": {"HSE06": 22, "r²SCAN": 31, "PBEsol": 5}}, "VASP's_error_in_b_in_HSE06_percent": -2}}}, "about_the_shells": "No symmetry was imposed on the runs. The approximate point group has those of the crystal's operations that keep the nearby atoms within 0.07 Å (0.2 Å in a flexible network, if its bonds match), and the main spins and their couplings within 15%, in HSE06 or on a mesh if one was run. Spins and tensors are averaged over it, since the supercell and its k-point often have less symmetry than the defect. Where they split like nuclei by more than that, the group found is too low. A shell is the nuclei of one element that lie about as far from the defect's middle and whose principal values match within about 5% of the largest, by symmetry or by chance. Its values are their mean, and its place, neighbours and axis are those of one of them. Only the defect's own atoms, those with the most spin and the most strongly coupled are given, and none that lies nearly as close to the defect's image in the next cell. The values are for one frozen structure, whose spin can be gathered on fewer atoms than ESR finds. A real centre that hops or tunnels between like distortions shows their average, and one on another of the host's sites may differ.", "approximate_point_group": "C1", "shells": [{"nucleus": "⁵⁷Fe", "count": 1, "role": "the defect's own and the one with the most spin in HSE06", "place_Å": "0.00 1.56 0.06", "neighbours": "6 O at 1.74 to 1.96 Å", "spin_on_each_atom": {"HSE06": 2.811, "DD-PBE0": 2.838, "r²SCAN": 2.451, "PBEsol": 2.182}, "spin_in_its_sphere_in_HSE06": {"s": 0.015, "p": 0.028, "d": 2.748}, "isotropic_a_MHz": {"HSE06": -14.5, "DD-PBE0": -14.8, "r²SCAN": -12.2, "PBEsol": -13.1}, "core's_part_of_a_in_HSE06_MHz": -31.9, "axial_b_MHz": {"HSE06": -0.69, "DD-PBE0": -0.71, "r²SCAN": -0.56, "PBEsol": -0.62}, "principal_values_in_HSE06_MHz": [-15.8, -14.0, -13.5], "axis_of_b_in_HSE06": "-0.01 0.42 0.91"}, {"nucleus": "⁴³Ca", "count": 1, "role": "the defect's own", "place_Å": "0.00 -1.56 -0.06", "from_the_nearest_atom_with_the_most_spin_Å": 3.13, "neighbours": "6 O at 2.14 to 2.35 Å", "spin_on_each_atom": {"HSE06": 0.003, "DD-PBE0": 0.003, "r²SCAN": 0.004, "PBEsol": 0.006}, "spin_in_its_sphere_in_HSE06": {"s": 0.003, "p": 0.001}, "isotropic_a_MHz": {"HSE06": -2.12, "DD-PBE0": -2.13, "r²SCAN": -2.1, "PBEsol": -2.13}, "axial_b_MHz": {"HSE06": -0.49, "DD-PBE0": -0.48, "r²SCAN": -0.59, "PBEsol": -0.73}, "principal_values_in_HSE06_MHz": [-3.11, -1.69, -1.56], "axis_of_b_in_HSE06": "0.04 1.00 -0.07", "quadrupole_coupling_eQVzz/h_MHz": {"HSE06": -4.32, "DD-PBE0": -4.34, "r²SCAN": -4.24, "PBEsol": -3.97}, "η_in_HSE06": 0.5}, {"nucleus": "¹⁷O", "count": 1, "place_Å": "0.37 0.39 -1.17", "from_the_nearest_atom_with_the_most_spin_Å": 1.74, "neighbours": "1 Fe at 1.74 Å, 1 Ga at 1.92 Å and 1 Ca at 2.28 Å", "spin_on_each_atom": {"HSE06": 0.2, "DD-PBE0": 0.197, "r²SCAN": 0.259, "PBEsol": 0.299}, "spin_in_its_sphere_in_HSE06": {"s": 0.005, "p": 0.162}, "isotropic_a_MHz": {"HSE06": -11.7, "DD-PBE0": -11.8, "r²SCAN": -14.6, "PBEsol": -6.99}, "core's_part_of_a_in_HSE06_MHz": 9.43, "axial_b_MHz": {"HSE06": 10.2, "DD-PBE0": 10.4, "r²SCAN": 9.11, "PBEsol": 8.99}, "principal_values_in_HSE06_MHz": [-26.9, -17.0, 8.65], "axis_of_b_in_HSE06": "-0.25 0.67 0.70", "quadrupole_coupling_eQVzz/h_MHz": {"HSE06": -7.05, "DD-PBE0": -7.12, "r²SCAN": -6.14, "PBEsol": -5.36}, "η_in_HSE06": 0.14}, {"nucleus": "¹⁷O", "count": 1, "place_Å": "0.27 2.98 -1.06", "from_the_nearest_atom_with_the_most_spin_Å": 1.83, "neighbours": "1 Fe at 1.83 Å and 2 Ga at 1.90 to 2.02 Å", "spin_on_each_atom": {"HSE06": 0.029, "DD-PBE0": 0.022, "r²SCAN": 0.092, "PBEsol": 0.129}, "spin_in_its_sphere_in_HSE06": {"s": 0.002, "p": 0.018}, "isotropic_a_MHz": {"HSE06": -6.73, "DD-PBE0": -6.86, "r²SCAN": -7.89, "PBEsol": -4.78}, "core's_part_of_a_in_HSE06_MHz": 1.23, "axial_b_MHz": {"HSE06": 6.81, "DD-PBE0": 6.94, "r²SCAN": 5.5, "PBEsol": 5.34}, "principal_values_in_HSE06_MHz": [-20.2, 6.88, -6.84], "quadrupole_coupling_eQVzz/h_MHz": {"HSE06": -6.53, "DD-PBE0": -6.64, "r²SCAN": -5.52, "PBEsol": -4.77}, "η_in_HSE06": 0.83}, {"nucleus": "¹⁷O", "count": 1, "place_Å": "-1.84 1.51 -0.27", "from_the_nearest_atom_with_the_most_spin_Å": 1.87, "neighbours": "1 Fe at 1.87 Å and 2 Ga at 1.89 to 1.93 Å", "spin_on_each_atom": {"HSE06": 0.031, "DD-PBE0": 0.028, "r²SCAN": 0.071, "PBEsol": 0.1}, "spin_in_its_sphere_in_HSE06": {"s": 0.002, "p": 0.021}, "isotropic_a_MHz": {"HSE06": -6.53, "DD-PBE0": -6.88, "r²SCAN": -7.08, "PBEsol": -4.37}, "core's_part_of_a_in_HSE06_MHz": 1.34, "axial_b_MHz": {"HSE06": -4.36, "DD-PBE0": -4.29, "r²SCAN": -4.76, "PBEsol": -5.42}, "principal_values_in_HSE06_MHz": [-15.3, -6.25, 1.91], "quadrupole_coupling_eQVzz/h_MHz": {"HSE06": 7.46, "DD-PBE0": 7.5, "r²SCAN": 6.79, "PBEsol": 6.29}, "η_in_HSE06": 0.83}, {"nucleus": "¹⁷O", "count": 1, "place_Å": "-0.14 0.25 1.43", "from_the_nearest_atom_with_the_most_spin_Å": 1.91, "neighbours": "1 Fe at 1.91 Å, 2 Ga at 1.91 to 2.08 Å and 1 Ca at 2.35 Å", "spin_on_each_atom": {"HSE06": 0.005, "DD-PBE0": 0.002, "r²SCAN": 0.048, "PBEsol": 0.074}, "spin_in_its_sphere_in_HSE06": {"s": 0.001}, "isotropic_a_MHz": {"HSE06": -4.27, "DD-PBE0": -4.5, "r²SCAN": -4.6, "PBEsol": -2.37}, "core's_part_of_a_in_HSE06_MHz": 0.2, "axial_b_MHz": {"HSE06": 4.39, "DD-PBE0": 4.4, "r²SCAN": 3.66, "PBEsol": 3.53}, "principal_values_in_HSE06_MHz": [-11.6, -5.74, 4.52], "axis_of_b_in_HSE06": "0.12 -0.57 0.81", "quadrupole_coupling_eQVzz/h_MHz": {"HSE06": -6.48, "DD-PBE0": -6.54, "r²SCAN": -5.81, "PBEsol": -5.16}, "η_in_HSE06": 0.8}, {"nucleus": "¹⁷O", "count": 1, "place_Å": "1.83 1.58 0.63", "from_the_nearest_atom_with_the_most_spin_Å": 1.91, "neighbours": "1 Fe at 1.91 Å and 3 Ga at 1.91 to 2.25 Å", "spin_on_each_atom": {"HSE06": -0.085, "DD-PBE0": -0.092, "r²SCAN": -0.034, "PBEsol": -0.014}, "spin_in_its_sphere_in_HSE06": {"p": -0.079}, "isotropic_a_MHz": {"HSE06": -1.81, "DD-PBE0": -1.81, "r²SCAN": -1.28, "PBEsol": -1.41}, "core's_part_of_a_in_HSE06_MHz": -4.23, "axial_b_MHz": {"HSE06": 5.74, "DD-PBE0": 5.99, "r²SCAN": 3.37, "PBEsol": 2.55}, "principal_values_in_HSE06_MHz": [9.67, -8.25, -6.84], "axis_of_b_in_HSE06": "0.85 0.01 0.53", "quadrupole_coupling_eQVzz/h_MHz": {"HSE06": -5.94, "DD-PBE0": -6.06, "r²SCAN": -5.09, "PBEsol": -4.48}, "η_in_HSE06": 0.61}, {"nucleus": "⁶⁹Ga", "count": 1, "place_Å": "-0.01 4.62 0.08", "from_the_nearest_atom_with_the_most_spin_Å": 3.06, "neighbours": "6 O at 1.91 to 2.11 Å", "spin_on_each_atom": {"HSE06": 0.002, "DD-PBE0": 0.002, "r²SCAN": 0.001, "PBEsol": 0.001}, "spin_in_its_sphere_in_HSE06": {"s": 0.001, "p": 0.001, "d": -0.001}, "isotropic_a_MHz": {"HSE06": 6.51, "DD-PBE0": 6.94, "r²SCAN": 2.88, "PBEsol": 2.46}, "axial_b_MHz": {"HSE06": 0.92, "DD-PBE0": 0.92, "r²SCAN": 0.87, "PBEsol": 0.86}, "principal_values_in_HSE06_MHz": [8.34, 5.82, 5.37], "axis_of_b_in_HSE06": "0.01 1.00 -0.05", "quadrupole_coupling_eQVzz/h_MHz": {"HSE06": 14.1, "DD-PBE0": 14.2, "r²SCAN": 13.4, "PBEsol": 13.2}, "η_in_HSE06": 0.63}], "agreement_between_methods": {"about": "Each is against HSE06. The overlap is 1 − Σ|s − s′|/Σ(|s| + |s′|) over all atoms, and is 1 where their spins are the same. The counts and the mean are over the shells above that have a principal value of 5 MHz or more in HSE06, and the mean is of the changes' sizes, in the principal value whose axis lies nearest to that of HSE06's largest. DD-PBE0 has nearly HSE06's share of exact exchange in this host, so their agreement is little test.", "DD-PBE0": {"overlap_of_the_atoms'_spins": 0.99, "shells_with_the_same_sign_of_a": "7 of 7", "same_strongest_shell": true, "mean_change_in_the_largest_principal_value_percent": 3}, "r²SCAN": {"overlap_of_the_atoms'_spins": 0.89, "shells_with_the_same_sign_of_a": "7 of 7", "same_strongest_shell": true, "mean_change_in_the_largest_principal_value_percent": 18}, "PBEsol": {"overlap_of_the_atoms'_spins": 0.8, "shells_with_the_same_sign_of_a": "7 of 7", "same_strongest_shell": true, "mean_change_in_the_largest_principal_value_percent": 22}}, "host_crystal": {"space_group": "C2/m", "primitive_cell_Å": ["0.0000 3.0398 0.0000", "-1.3888 0.0000 5.6410", "6.1283 -1.5199 0.0022"], "supercell_matrix": [[-2, -2, -1], [-4, 1, 0], [1, -1, -2]], "nearest_image_Å": 12.6}, "run_times": ["a rough start in PBEsol or PBEsol+U, an HSE06 relaxation, and the couplings in HSE06 and then in the three other methods, in VASP (170 atoms): 16,051 s on 32 vCPUs (AMD EPYC).", "a rough start in PBEsol or PBEsol+U and an HSE06 relaxation of the other state, in VASP (170 atoms): 7,710 s on 32 vCPUs (Intel Xeon)."]}